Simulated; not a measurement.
{"formula": "TlErS2", "space_group": "R-3m", "property": "lattice thermal conductivity", "of": {"temperature_K": 300}, "method": {"name": "the phonons' Boltzmann equation with three-phonon, four-phonon and isotope scattering, and wave-like tunnelling between branches, on forces from r²SCAN+rVV10", "program": "Our DFT code, phono3py 4.13 and FourPhonon 1.3, with our own scripts for the force constants", "known_error": "In our test of r²SCAN near 300 K on 44 crystals that are bonded in three dimensions, it lay typically 13% above single crystals' measured values and 50% above polycrystals', and one in ten was off by a factor of 2."}, "notes": ["The conductivity is a mean over directions, for the perfect lattice as it is at 0 K, whether or not that survives to this temperature.", "The force constants were fitted to the forces in 108 randomly displaced supercells, with Born charges found by perturbation theory in our DFT code with r²SCAN.", "The strongest bonds set the cubic forces' share, which says little of a loosely held atom.", "The carriers' medians are weighted by the heat that each mode carries, and that of the free path needn't be the product of the other two. These medians follow whichever modes still carry the heat, so more scattering can raise them.", "Branches are counted from the lowest at each wavevector.", "The phonons' mesh has 3,969 wavevectors, and a listed mode's share of the heat is that of all its equivalent wavevectors together. The modes nearest Γ also stand for the longer waves that the mesh misses, so their shares, and those of the lowest frequencies, depend on the mesh. The four-phonon rates are sampled at random, so the lifetime and share of a mode that is scattered mostly that way can be far off.", "Tunnelling between branches is in the conductivity, and is left out of the shares of the heat and of the medians.", "The grains' walls are taken to scatter every phonon. The values by axis within one grain have the bulk crystal's tunnelling.", "The 4f levels of Er, which scatter phonons and hold heat in a real crystal, are left out.", "Wavevectors q are in the reciprocal axes of the conventional cell.", "The vibrations are calculated without spin–orbit coupling, which can shift them with such heavy atoms.", "Our tests of these vibrations against measurement had no crystal with a partly filled 4f shell in the core.", "The remaining notes are on the crystal's structure and ground state.", "Er is calculated as trivalent, with its 4f electrons held in the core, so their moment and levels are left out. Its PAW file is pslibrary's, regenerated with an added f projector that was set by agreement with VASP.", "The gap in r²SCAN+rVV10 is typically 20 to 30% too narrow, by our tests.", "With spin–orbit coupling a gap in r²SCAN+rVV10 is usually too narrow, so it needn't be nearer the real one than the gap without.", "The ground state's values with spin–orbit coupling are our DFT code's without it, plus the changes that VASP finds in r²SCAN, since our DFT code can't add it with our PAW files that hold 4f electrons in the core."], "caution": "The crystal's structure or ground state is in some doubt; see the notes after the results.", "values": {"conductivity_W_per_m_K": 2.0, "conductivity_by_axis_W_per_m_K": {"a": 2.3, "b": 2.3, "c": 1.3}, "isotopically_pure_conductivity_W_per_m_K": 2.0, "conductivity_in_100_nm_grains_W_per_m_K": 1.6, "conductivity_by_axis_within_one_100_nm_grain_W_per_m_K": {"a": 1.9, "b": 1.9, "c": 0.87}, "frequency_below_which_heat_is_carried_in_100_nm_grains_cm-1": {"50%": 83, "90%": 197}, "percent_of_heat_by_the_lowest_three_branches_in_100_nm_grains": 30, "lattice_thermal_diffusivity_mm2_per_s": 1.3, "isochoric_heat_capacity_MJ_per_m3_K": 1.56, "heat_carriers": {"median_free_path_nm": 11, "median_speed_km_per_s": 1.8, "median_lifetime_ps": 5.9, "percent_of_heat_capacity_that_carries_half_the_heat": 3.4}, "frequency_below_which_heat_is_carried_cm-1": {"50%": 64, "90%": 130}, "percent_of_heat_by_frequency_cm-1": {"0 to 25": 25, "25 to 50": 15, "50 to 75": 15, "75 to 100": 20, "100 to 125": 14, "125 to 150": 3, "150 to 175": 0, "175 to 200": 1, "200 to 225": 4, "over 225": 3}, "percent_of_heat_by_branch": {"1": 13, "2": 11, "3": 16, "4": 10, "5": 20, "6": 22, "7 to 12": 9}, "modes_that_carry_the_most_heat": [{"branch": 3, "at": "q = (0, 0, 1/3)", "equivalent_wavevectors": 2, "frequency_cm-1": 18, "speed_km_per_s": 3.6, "lifetime_ps": 110, "percent_of_heat": 3.4}, {"branch": 3, "at": "q = (1/21, 0, 0)", "equivalent_wavevectors": 6, "frequency_cm-1": 17, "speed_km_per_s": 3.6, "lifetime_ps": 35, "percent_of_heat": 2.5}, {"branch": 1, "at": "q = (0, 1/21, 1/3)", "equivalent_wavevectors": 6, "frequency_cm-1": 14, "speed_km_per_s": 2.0, "lifetime_ps": 100, "percent_of_heat": 2.2}, {"branch": 3, "at": "q = (0, 1/21, 1/3)", "equivalent_wavevectors": 6, "frequency_cm-1": 23, "speed_km_per_s": 3.2, "lifetime_ps": 36, "percent_of_heat": 2.0}, {"branch": 2, "at": "q = (1/21, 0, 0)", "equivalent_wavevectors": 6, "frequency_cm-1": 10, "speed_km_per_s": 2.2, "lifetime_ps": 69, "percent_of_heat": 2.0}, {"branch": 2, "at": "q = (1/21, 0, 1/3)", "equivalent_wavevectors": 6, "frequency_cm-1": 14, "speed_km_per_s": 2.1, "lifetime_ps": 76, "percent_of_heat": 1.7}, {"branch": 3, "at": "q = (1/21, 0, 1/3)", "equivalent_wavevectors": 6, "frequency_cm-1": 25, "speed_km_per_s": 3.4, "lifetime_ps": 16, "percent_of_heat": 1.0}, {"branch": 2, "at": "q = (1/21, 1/21, 1/3)", "equivalent_wavevectors": 12, "frequency_cm-1": 19, "speed_km_per_s": 2.0, "lifetime_ps": 27, "percent_of_heat": 0.9}], "heat_capacity_weighted_anharmonic_linewidth_percent_of_frequency": 3.9, "that_linewidth_without_four_phonon_scattering_percent": 2.3, "cubic_forces_at_classical_thermal_displacements_percent_of_harmonic": 20, "four_phonon_percent_of_heat_carrying_phonons_scattering": 23, "tunnelling_percent_of_conductivity": 5}, "structure": {"cell": {"a": 3.945, "c": 22.391}, "sites": [["Tl", "3a", 0, 0, 0], ["Er", "3b", 0, 0, 0.5], ["S", "6c", 0, 0, 0.2326]], "relaxed_in": "r²SCAN+rVV10", "starting_structure": "a measured one from the Crystallography Open Database"}, "ground_state": {"method": "r²SCAN+rVV10", "program": "our DFT code", "energy_above_hull_meV_per_atom": 0, "magnetic_order_without_4f_moments": "none"}, "notes_on_the_results": {"notes": ["The conductivity would be 36% higher without four-phonon scattering, and unchanged in the relaxation-time approximation.", "Our own correction for the longest sound waves, which phono3py's mesh samples poorly, gives 7% of the conductivity.", "Tunnelling isn't calculated again for the mean values without four-phonon scattering, with one isotope of each element and in grains, but is held at 0.09 W/(m K).", "By the fitted force constants, the lowest optical mode at Γ is 44 cm⁻¹, moving the atoms mostly perpendicular to c, with 53% of its kinetic energy on Tl and 38% on Er; and the lowest mode of the waves that double the cell, at q = (0, 0, 3/2), is 32 cm⁻¹, moving the atoms mostly perpendicular to c, with 100% of its kinetic energy on Tl. Under 40 cm⁻¹ the fit can be off by tens of cm⁻¹, and can hide a weak instability.", "A separate calculation of its harmonic spectrum, by frozen waves, found no imaginary mode at its own wavevectors.", "The remaining notes are on the crystal's structure and ground state.", "The ground state's band edges weren't searched for again with spin–orbit coupling, so its gap with that may be too wide."]}, "run_times": {"this_property": ["Drawing of randomly displaced supercells: 1 s on 4 vCPUs (AMD EPYC).", "Our DFT code, r²SCAN+rVV10 single point, 60 runs: from 7 s (28 atoms, 10 k-points) to 22 s (32 atoms, 24 k-points) on 16 vCPUs (AMD EPYC), summing to 12 min.", "Our DFT code, r²SCAN+rVV10 single point, 52 runs: from 9 s (16 atoms, 2×2×2 k-mesh) to 22 s (24 atoms, 12 k-points) on 4 vCPUs (AMD EPYC), summing to 14 min.", "Our DFT code, r²SCAN DFPT permittivity and Born charges with their ground state (4 atoms, 196 k-points, 256-point k-mesh for the field's response in a reduced basis, 2,160-point k-mesh for the sum of the electric susceptibility): 2.7 min on 4 vCPUs (AMD EPYC).", "phono3py and FourPhonon, phonon Boltzmann transport with three-phonon scattering and randomly sampled four-phonon processes, after a fit of force constants to given forces (4 atoms, 3,969 three-phonon q-points): 2.9 min on 16 vCPUs (AMD EPYC).", "Together these used 5.1 vCPU-hours."]}}